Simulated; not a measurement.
{"formula": "Y12ScIn3", "space_group": "P4/mmm", "property": "relaxed structure and formation energy", "method": {"name": "r²SCAN", "program": "dft", "known_error": "On alloys and other crystals with few anions or none in our tests, it missed measured formation enthalpies by 0.05 eV per atom and volumes by 1.5% on average. Its competing phases and elements may have used any of our builds. Put on one zero, their energies agreed within 0.13 meV per atom in nine of ten, but about one magnetic run in fifty ended in another state."}, "notes": ["A learned potential took the relaxation's first steps, and DFT finished it. No distortion of lower symmetry was looked for, except any that an order of spins or orbitals brings, so the crystal may be unstable against one.", "The hull is built from a list of measured and predicted phases of these elements, in the same method. Most of those were relaxed by a learned potential and then loosely by DFT, which in a few left the potential's cell as it was.", "In our tests the cohesive energies of 22 transition metals missed by 0.4 eV per atom on average, and a compound carries its elements' errors in proportion.", "The states at the Fermi level are averaged over about 0.1 eV.", "A label such as Y1 counts that element's sites, in the structure's order.", "The formation energy is relative to hcp Y (ferromagnetic in r²SCAN, unlike the real metal; the moments lower that metal by about 40 meV per Y atom), hcp Sc (ferromagnetic in r²SCAN, unlike the real metal; the moments lower that metal by about 40 meV per Sc atom) and tetragonal In.", "Our list of phases has no other structure of this formula, so none was compared."], "caution": "Some of these results are doubtful; see the notes after them.", "structure": {"cell": {"a": 4.882, "c": 19.891}, "sites": [["Y", "1a", 0, 0, 0], ["Y", "1b", 0, 0, 0.5], ["Y", "2g", 0, 0, 0.2554], ["Y", "4i", 0, 0.5, 0.1307], ["Y", "4i", 0, 0.5, 0.3775], ["Sc", "1c", 0.5, 0.5, 0], ["In", "1d", 0.5, 0.5, 0.5], ["In", "2h", 0.5, 0.5, 0.2551]], "relaxed_in": "r²SCAN", "before_relaxation": {"source": "a calculated one from the Alexandria database", "space_group": "P4/mmm", "cell": {"a": 4.867, "c": 19.734}, "sites": [["Y", "1a", 0, 0, 0], ["Y", "1b", 0, 0, 0.5], ["Y", "2g", 0, 0, 0.2529], ["Y", "4i", 0, 0.5, 0.1274], ["Y", "4i", 0, 0.5, 0.3765], ["Sc", "1c", 0.5, 0.5, 0], ["In", "1d", 0.5, 0.5, 0.5], ["In", "2h", 0.5, 0.5, 0.2541]]}}, "values": {"formation_energy_eV_per_atom": -0.225, "energy_above_hull_meV_per_atom": 54, "cohesive_energy_eV_per_atom": 4.02, "band_gap_eV": 0.0, "states_at_fermi_level_per_eV_per_atom": 0.83, "unenhanced_sommerfeld_coefficient_mJ_per_K2_per_mol_of_atoms": 1.96, "density_g_per_cm3": 5.1, "volume_Å3_per_atom": 29.62, "magnetic_order": "ferromagnetic", "kind_of_order_is_decided_in_this_method": true, "net_moment_μB_per_formula_unit": 6.25, "dimensions_of_bonding": 3, "is_polar": false, "nearest_neighbours_Å": {"Y–Y": 3.44, "Y–In": 3.45, "Y–Sc": 3.45}, "neighbours": {"Y1": "4 Sc at 3.45 Å and 8 Y at 3.57 Å [cuboctahedron]", "Y2, Y3 and Y5": "8 Y at 3.44 to 3.48 Å and 4 In at 3.45 Å [cuboctahedron]", "Y4": "8 Y (4 at 3.45, 2 at 3.48 and 2 at 3.57 Å), 2 In at 3.48 Å and 2 Sc at 3.57 Å [cuboctahedron]", "Sc": "12 Y (4 at 3.45 and 8 at 3.57 Å) [cuboctahedron]", "In1 and In2": "12 Y at 3.45 to 3.48 Å [cuboctahedron]"}, "lowest_mixture_of_other_formulas": [{"formula": "Y2In", "space_group": "P6_3/mmc", "share_of_atoms": 0.5, "formation_energy_eV_per_atom": -0.495, "structure_is_from": "the Materials Project"}, {"formula": "Y", "share_of_atoms": 0.417}, {"formula": "Sc3In", "space_group": "P6_3/mmc", "share_of_atoms": 0.083, "formation_energy_eV_per_atom": -0.382, "structure_is_from": "the Materials Project"}], "energy_above_that_mixture_meV_per_atom": 54}, "notes_on_the_results": {"notes": ["The relaxed crystal is itself among the listed phases, one from Alexandria.", "DFT often gives a metal weak moments that the real one lacks, so this one's may not be real."]}, "run_times": {"relaxation_and_ground_state": ["The learned potential PET-MAD, first guess at the structure, which DFT may not use (16 atoms): 13 s on 4 vCPUs (AMD EPYC).", "r²SCAN single point, 2 runs (16 atoms): 16 s (98 k-points, light settings) and 39 s (32 k-points, spin-polarised) on 4 vCPUs (AMD EPYC).", "r²SCAN single point, 22 runs (spin-polarised): from 8 s (16 atoms, 98 k-points, light settings) to 2.1 min (32 atoms, 50 k-points, light settings) on 16 vCPUs (AMD EPYC), summing to 11 min.", "r²SCAN relaxation, 2 runs (16 atoms, 98 k-points, spin-polarised, 4 steps): 25 to 35 s each on 16 vCPUs (AMD EPYC).", "r²SCAN single point, 16 runs (spin-polarised, light settings): from 3.7 min (16 atoms, 98 k-points) to 19 min (32 atoms, 49 k-points) on 16 vCPUs, summing to 2.4 h.", "r²SCAN single point, with its SCF unconverged, 2 runs (32 atoms, spin-polarised, light settings): 5.7 min (50 k-points) and 11 min (49 k-points) on 16 vCPUs (AMD EPYC).", "r²SCAN relaxation, with its SCF unconverged, 3 runs (32 atoms, spin-polarised): from 18 min (49 k-points, 3 steps) to 24 min (256 k-points) on 16 vCPUs (AMD EPYC), summing to 61 min.", "r²SCAN relaxation, 3 runs (32 atoms, spin-polarised): from 15 min (49 k-points, 4 steps) to 39 min (256 k-points, 2 steps) on 32 vCPUs (AMD EPYC), summing to 71 min.", "r²SCAN single point with band energies (16 atoms, 512 k-points, bands at 75 k-points, spin-polarised): 69 s on 16 vCPUs (AMD EPYC).", "Together these used 101 vCPU-hours."]}}